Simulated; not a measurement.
{"formula": "Ca3(PO4)2", "space_group": "P2_1/c", "property": "electric field gradients and quadrupole couplings", "method": {"name": "r²SCAN", "program": "dft", "known_error": "In our tests on 74 crystals, 83 quadrupole couplings of various elements lay typically 10% from the measured ones, and within 25% four times in five, though small ones can be far off."}, "notes": ["The gradients are for atoms at rest. Vzz is the tensor's principal value of largest size. A coupling is the size of eQVzz/h, for the isotope's tabulated quadrupole moment Q (Stone, IAEA, INDC(NDS)-0833, 2021). A site's number counts its element's sites in the structure's order.", "The remaining notes are on the crystal's structure and ground state.", "The gap in r²SCAN is typically 20 to 30% too narrow, by our tests."], "caution": "The crystal's structure or ground state is in some doubt; see the notes after the results.", "structure": {"cell": {"a": 5.448, "b": 9.388, "c": 9.573, "beta": 123.76}, "sites": [["Ca", "2a", 0, 0, 0], ["Ca", "4e", 0.0655, 0.1449, 0.6356], ["P", "4e", 0.3161, 0.6928, 0.2926], ["O", "4e", 0.1614, 0.5909, 0.1404], ["O", "4e", 0.2012, 0.6531, 0.7373], ["O", "4e", 0.2378, 0.649, 0.4188], ["O", "4e", 0.35, 0.1848, 0.1273]], "relaxed_in": "r²SCAN", "starting_structure": "a guess, made by putting other elements into another crystal's structure, and relaxing or resizing it with learned potentials"}, "values": {"sites": {"Ca1": {"Vzz_1e21_V_per_m2": -2.33, "asymmetry": 0.38, "isotope": "43Ca", "quadrupole_coupling_size_MHz": 2.3, "highest_NQR_line_MHz": 0.485}, "Ca2": {"Vzz_1e21_V_per_m2": 4.55, "asymmetry": 0.42, "isotope": "43Ca", "quadrupole_coupling_size_MHz": 4.49, "highest_NQR_line_MHz": 0.945}, "P": {"Vzz_1e21_V_per_m2": -0.8, "asymmetry": 0.19}, "O1": {"Vzz_1e21_V_per_m2": 8.21, "asymmetry": 0.2, "Vzz_axis": "towards a neighbouring P", "isotope": "17O", "quadrupole_coupling_size_MHz": 5.08, "highest_NQR_line_MHz": 1.51}, "O2": {"Vzz_1e21_V_per_m2": 8.31, "asymmetry": 0.15, "Vzz_axis": "towards a neighbouring P", "isotope": "17O", "quadrupole_coupling_size_MHz": 5.14, "highest_NQR_line_MHz": 1.54}, "O3": {"Vzz_1e21_V_per_m2": 7.95, "asymmetry": 0.11, "Vzz_axis": "towards a neighbouring P", "isotope": "17O", "quadrupole_coupling_size_MHz": 4.92, "highest_NQR_line_MHz": 1.47}, "O4": {"Vzz_1e21_V_per_m2": 8.22, "asymmetry": 0.24, "Vzz_axis": "towards a neighbouring P", "isotope": "17O", "quadrupole_coupling_size_MHz": 5.09, "highest_NQR_line_MHz": 1.51}}}, "ground_state": {"method": "r²SCAN", "program": "dft", "energy_above_hull_meV_per_atom": 56, "magnetic_order": "none"}, "notes_on_the_results": {"notes": ["By Löwdin's projections, O1's p orbital along the axis of Vzz holds 1.56 electrons, and the two across it 1.78 each on average; O2's p orbital along the axis of Vzz holds 1.57 electrons, and the two across it 1.78 each on average; O4's p orbital along the axis of Vzz holds 1.56 electrons, and the two across it 1.78 each on average. These counts move charge from anions to cations, so they compare only between sites with like neighbours, and to about 0.03 electron. In our tests such counts followed large changes of a gradient, but not always those of about 10%.", "The remaining notes are on the crystal's structure and ground state.", "The crystal lies 56 meV per atom above another structure of this formula, one from the Materials Project in space group R3.", "Another structure of this formula, a measured one (COD 9005865) in space group R-3m, lies 41 meV per atom below the crystal."]}, "run_times": {"this_property": ["r²SCAN single point with electric field gradients (26 atoms, 108 k-points): 10 s on 16 vCPUs (AMD EPYC).", "r²SCAN single point (26 atoms, 108 k-points): 17 s on 16 vCPUs (AMD EPYC).", "Together these used 7.2 vCPU-minutes."]}}